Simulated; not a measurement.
{"series": "Ions by the loss of F from OsOFₙ, in the gas", "what_changes": "the number of F ligands, n", "about": "These values are gathered from the members' own records, and the series may have further members that aren't given here. A pair of members is compared in the methods that have both. The methods disagree on it if two put it in opposite orders, each by more than any stated margin, and it's otherwise too close to tell if one is within that margin. Signs are counted likewise. A percentage is null where the mean size is within the margin. Agreement between methods doesn't show that they're right.", "quantities": [{"quantity": "the threshold at 0 K of dissociative attachment, with the electron on what is lost, in eV", "methods_and_checks": ["A threshold is the least energy that an electron has to bring for the parts at rest, with no barrier or resonance calculated, and a negative one means that the step gives out energy. Single points in PySCF, in a triple-zeta basis with diffuse functions (quadruple zeta for CCSD(T)), on ωB97X-D3(BJ) structures, with a shared spin–orbit shift and, unless the value is vertical, zero-point energy. A member may never have been made. Each ion has the lowest form that any start reached. Other isomers weren't searched for, and may lie lower. Thresholds of attachment aren't checked against measurements."], "members": [{"member": "e⁻ + OsOF → OsO + F⁻", "note": "The methods disagree on the spin of OsO: the triplet is lower in B2GP-PLYP-D3(BJ), by up to 0.03 eV. The relaxed OsO is taken as the singlet in every method. The methods disagree on the spin of OsO: the quintet is lower in PBE0-D3(BJ) and r²SCAN-D4, by up to 0.13 eV. The relaxed OsO is taken as the singlet in every method. Its own record has more doubts."}, {"member": "e⁻ + OsOF2 → OsOF + F⁻", "ωB97M-V": 1.37, "PBE0-D3(BJ)": 1.55, "r²SCAN-D4": 1.89, "B2GP-PLYP-D3(BJ)": 1.42, "CCSD(T)": 1.4}, {"member": "e⁻ + OsOF3 → OsOF2 + F⁻", "ωB97M-V": 0.14, "PBE0-D3(BJ)": 0.36, "r²SCAN-D4": 0.75, "B2GP-PLYP-D3(BJ)": 0.15, "CCSD(T)": 0.16}, {"member": "e⁻ + OsOF4 → OsOF3 + F⁻", "ωB97M-V": 0.32, "PBE0-D3(BJ)": 0.43, "r²SCAN-D4": 0.54, "B2GP-PLYP-D3(BJ)": 0.39, "CCSD(T)": 0.27}]}, {"quantity": "the threshold at 0 K of dissociative ionisation, in eV", "methods_and_checks": ["A threshold is the least energy that an electron has to bring for the parts at rest, with no barrier or resonance calculated, and a negative one means that the step gives out energy. Single points in PySCF, in a triple-zeta basis with diffuse functions (quadruple zeta for CCSD(T)), on ωB97X-D3(BJ) structures, with a shared spin–orbit shift and, unless the value is vertical, zero-point energy. A member may never have been made. Each ion has the lowest form that any start reached. Other isomers weren't searched for, and may lie lower. The check that follows covers only the members that are marked as within it. On 16 measured thresholds of dissociative ionisation (of halomethanes, three hydrides and three carbonyls), ωB97M-V is off by a mean of 0.25 eV (2.1%), which passes the limit of 3% that was set beforehand, as do its trends."], "members": [{"member": "e⁻ + OsOF → OsO⁺ + F + 2 e⁻", "note": "The quartet of OsO⁺ lies too close to its sextet to be sure of its spin. The doublet of OsO⁺ lies too close to its sextet to be sure of its spin.", "ωB97M-V": 14.47, "PBE0-D3(BJ)": 14.0, "r²SCAN-D4": 14.04, "B2GP-PLYP-D3(BJ)": 14.34, "CCSD(T)": 14.23}, {"member": "e⁻ + OsOF2 → OsOF⁺ + F + 2 e⁻", "note": "The methods disagree on the spin of OsOF⁺: the triplet is lower in PBE0-D3(BJ) and r²SCAN-D4, by up to 0.13 eV. The relaxed OsOF⁺ is taken as the singlet in every method. In ωB97M-V, OsOF⁺ is a mixture of spins (⟨S²⟩ is 0.50, against 0.00 for a pure singlet), and no energy is corrected for that.", "ωB97M-V": 14.33, "PBE0-D3(BJ)": 14.29, "r²SCAN-D4": 14.48, "B2GP-PLYP-D3(BJ)": 14.27, "CCSD(T)": 14.3}, {"member": "e⁻ + OsOF3 → OsOF2⁺ + F + 2 e⁻", "ωB97M-V": 13.41, "PBE0-D3(BJ)": 13.38, "r²SCAN-D4": 13.58, "B2GP-PLYP-D3(BJ)": 13.41, "CCSD(T)": 13.41}, {"member": "e⁻ + OsOF4 → OsOF3⁺ + F + 2 e⁻", "ωB97M-V": 14.32, "PBE0-D3(BJ)": 14.12, "r²SCAN-D4": 14.16, "B2GP-PLYP-D3(BJ)": 14.22, "CCSD(T)": 14.31}], "agreement": {"margin": 0.05, "all methods": {"on_each_member's_sign": {"agree": 4, "disagree": 0}, "on_each_pair's_order": {"agree": 3, "disagree": 2, "too_close_to_tell": 1}}, "PBE0-D3(BJ) against ωB97M-V": {"on_each_member's_sign": {"agree": 4, "disagree": 0}, "on_each_pair's_order": {"agree": 3, "disagree": 2, "too_close_to_tell": 1}, "mean_difference": -0.185, "mean_absolute_difference_as_percent_of_the_mean_size": 1.3, "mean_absolute_difference_in_changes_between_members_as_percent_of_their_mean_size": 46.4}, "r²SCAN-D4 against ωB97M-V": {"on_each_member's_sign": {"agree": 4, "disagree": 0}, "on_each_pair's_order": {"agree": 3, "disagree": 2, "too_close_to_tell": 1}, "mean_difference": -0.0675, "mean_absolute_difference_as_percent_of_the_mean_size": 1.6, "mean_absolute_difference_in_changes_between_members_as_percent_of_their_mean_size": 66.1}, "B2GP-PLYP-D3(BJ) against ωB97M-V": {"on_each_member's_sign": {"agree": 4, "disagree": 0}, "on_each_pair's_order": {"agree": 5, "disagree": 0, "too_close_to_tell": 1}, "mean_difference": -0.0725, "mean_absolute_difference_as_percent_of_the_mean_size": 0.5, "mean_absolute_difference_in_changes_between_members_as_percent_of_their_mean_size": 13.5}, "CCSD(T) against ωB97M-V": {"on_each_member's_sign": {"agree": 4, "disagree": 0}, "on_each_pair's_order": {"agree": 3, "disagree": 2, "too_close_to_tell": 1}, "mean_difference": -0.07, "mean_absolute_difference_as_percent_of_the_mean_size": 0.5, "mean_absolute_difference_in_changes_between_members_as_percent_of_their_mean_size": 23.2}}}, {"quantity": "the threshold at 0 K of dissociative attachment, with the electron on what remains, in eV", "methods_and_checks": ["A threshold is the least energy that an electron has to bring for the parts at rest, with no barrier or resonance calculated, and a negative one means that the step gives out energy. Single points in PySCF, in a triple-zeta basis with diffuse functions (quadruple zeta for CCSD(T)), on ωB97X-D3(BJ) structures, with a shared spin–orbit shift and, unless the value is vertical, zero-point energy. A member may never have been made. Each ion has the lowest form that any start reached. Other isomers weren't searched for, and may lie lower. Thresholds of attachment aren't checked against measurements."], "members": [{"member": "e⁻ + OsOF → OsO⁻ + F", "ωB97M-V": 3.44, "PBE0-D3(BJ)": 3.21, "r²SCAN-D4": 3.1, "B2GP-PLYP-D3(BJ)": 3.41, "CCSD(T)": 3.31}, {"member": "e⁻ + OsOF2 → OsOF⁻ + F", "ωB97M-V": 2.1, "PBE0-D3(BJ)": 2.1, "r²SCAN-D4": 2.38, "B2GP-PLYP-D3(BJ)": 2.02, "CCSD(T)": 1.86}, {"member": "e⁻ + OsOF3 → OsOF2⁻ + F", "ωB97M-V": 1.16, "PBE0-D3(BJ)": 1.31, "r²SCAN-D4": 1.78, "B2GP-PLYP-D3(BJ)": 1.29, "CCSD(T)": 1.19}, {"member": "e⁻ + OsOF4 → OsOF3⁻ + F", "ωB97M-V": 0.13, "PBE0-D3(BJ)": 0.36, "r²SCAN-D4": 0.81, "B2GP-PLYP-D3(BJ)": 0.26, "CCSD(T)": 0.04}], "agreement": {"margin": 0.05, "all methods": {"on_each_member's_sign": {"agree": 3, "disagree": 0, "too_close_to_tell": 1}, "on_each_pair's_order": {"agree": 6, "disagree": 0}}, "PBE0-D3(BJ) against ωB97M-V": {"on_each_member's_sign": {"agree": 4, "disagree": 0}, "on_each_pair's_order": {"agree": 6, "disagree": 0}, "mean_difference": 0.0375, "mean_absolute_difference_as_percent_of_the_mean_size": 8.9, "mean_absolute_difference_in_changes_between_members_as_percent_of_their_mean_size": 14.1}, "r²SCAN-D4 against ωB97M-V": {"on_each_member's_sign": {"agree": 4, "disagree": 0}, "on_each_pair's_order": {"agree": 6, "disagree": 0}, "mean_difference": 0.31, "mean_absolute_difference_as_percent_of_the_mean_size": 28.1, "mean_absolute_difference_in_changes_between_members_as_percent_of_their_mean_size": 31.3}, "B2GP-PLYP-D3(BJ) against ωB97M-V": {"on_each_member's_sign": {"agree": 4, "disagree": 0}, "on_each_pair's_order": {"agree": 6, "disagree": 0}, "mean_difference": 0.0375, "mean_absolute_difference_as_percent_of_the_mean_size": 5.4, "mean_absolute_difference_in_changes_between_members_as_percent_of_their_mean_size": 7.3}, "CCSD(T) against ωB97M-V": {"on_each_member's_sign": {"agree": 3, "disagree": 0, "too_close_to_tell": 1}, "on_each_pair's_order": {"agree": 6, "disagree": 0}, "mean_difference": -0.107, "mean_absolute_difference_as_percent_of_the_mean_size": 7.2, "mean_absolute_difference_in_changes_between_members_as_percent_of_their_mean_size": 7.8}}}]}